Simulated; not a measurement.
{"formula": "Sc4Ru7As6", "space_group": "Im-3m", "property": "relaxed structure and formation energy", "method": {"name": "r²SCAN", "program": "dft", "known_error": "On compounds other than oxides and halides in our tests, it missed measured formation enthalpies by 0.06 eV per atom and volumes by 1.6% on average. Its competing phases and elements may have used any of our builds. Put on one zero, their energies agreed within 0.13 meV per atom in nine of ten, but about one magnetic run in fifty ended in another state."}, "notes": ["A learned potential took the relaxation's first steps, and DFT finished it. No distortion of lower symmetry was looked for, except any that an order of spins or orbitals brings, so the crystal may be unstable against one.", "The hull is built from a list of measured and predicted phases of these elements, in the same method. Most of those were relaxed by a learned potential and then loosely by DFT, which in a few left the potential's cell as it was.", "In our tests the cohesive energies of 22 transition metals missed by 0.4 eV per atom on average, and a compound carries its elements' errors in proportion.", "The states at the Fermi level are averaged over about 0.1 eV.", "A label such as Ru1 counts that element's sites, in the structure's order.", "The formation energy is relative to hcp Sc (ferromagnetic in r²SCAN, unlike the real metal; the moments lower that metal by about 40 meV per Sc atom), hcp Ru and black As (not its usual form).", "Our list of phases has no other structure of this formula, so none was compared."], "caution": "Some of these results are doubtful; see the notes after them.", "values": {"formation_energy_eV_per_atom": -0.863, "energy_above_hull_meV_per_atom": 0, "cohesive_energy_eV_per_atom": 5.42, "band_gap_eV": 0.0, "states_at_fermi_level_per_eV_per_atom": 0.57, "unenhanced_sommerfeld_coefficient_mJ_per_K2_per_mol_of_atoms": 1.33, "density_g_per_cm3": 8.35, "volume_Å3_per_atom": 15.63, "magnetic_order": "ferromagnetic", "kind_of_order_is_decided_in_this_method": false, "net_moment_μB_per_formula_unit": 0.56, "dimensions_of_bonding": 3, "is_polar": false, "nearest_neighbours_Å": {"Ru–As": 2.53, "Sc–Ru": 2.86}, "neighbours": {"Sc": "6 Ru at 2.86 Å and 6 As at 2.91 Å [ScAs₆ octahedron, angles 76 to 104°]", "Ru1": "6 As at 2.53 Å [RuAs₆ octahedron]", "Ru2": "4 As at 2.53 Å, 4 Ru at 2.86 Å and 4 Sc at 2.86 Å", "As": "5 Ru at 2.53 Å and 4 Sc at 2.91 Å"}, "lowest_mixture_of_other_formulas": [{"formula": "ScRuAs", "space_group": "Ima2", "share_of_atoms": 0.706, "formation_energy_eV_per_atom": -1.068, "structure_is_by_analogy": true}, {"formula": "RuAs2", "space_group": "Pnnm", "share_of_atoms": 0.176, "formation_energy_eV_per_atom": -0.451, "structure_is_from": "the Materials Project"}, {"formula": "Ru", "share_of_atoms": 0.118}], "energy_above_that_mixture_meV_per_atom": -30}, "structure": {"cell": {"a": 8.101}, "sites": [["Sc", "8c", 0.25, 0.25, 0.25], ["Ru", "2a", 0, 0, 0], ["Ru", "12d", 0.25, 0, 0.5], ["As", "12e", 0.3121, 0, 0]], "relaxed_in": "r²SCAN", "before_relaxation": {"source": "a calculated one from the Alexandria database", "space_group": "Im-3m", "cell": {"a": 8.151}, "sites": [["Sc", "8c", 0.25, 0.25, 0.25], ["Ru", "2a", 0, 0, 0], ["Ru", "12d", 0.25, 0, 0.5], ["As", "12e", 0.3114, 0, 0]]}}, "notes_on_the_results": {"notes": ["Through its 6 As, Sc shares faces with 2 Ru, edges with 6 Sc and 6 Ru, and corners with 6 Sc (Sc–As–Sc 160°) and 12 Ru. Through its 6 As, Ru1 shares faces with 8 Sc, and corners with 24 Ru (Ru–As–Ru 127°). Through its 4 As, Ru2 shares edges with 4 Sc and 6 Ru, and corners with 8 Sc and 4 Ru (Ru–As–Ru 127°).", "The relaxed crystal is itself among the listed phases, one from Alexandria.", "The magnetic order is undecided, since the lowest states are too close to rank with confidence. DFT often gives a metal weak moments that the real one lacks, so this one's may not be real."]}, "run_times": {"relaxation_and_ground_state": ["The learned potential PET-MAD, first guess at the structure, which DFT may not use (17 atoms): 13 s on 4 vCPUs (Intel Xeon).", "r²SCAN single point, 9 runs (17 atoms): from 9 s (5×5×5 k-mesh, light settings) to 41 s (5×5×5 k-mesh, spin-polarised, light settings) on 4 vCPUs (AMD EPYC), summing to 3.1 min.", "r²SCAN single point, 4 runs (spin-polarised): from 9 s (17 atoms, 7×7×7 k-mesh) to 56 s (34 atoms, 54 k-points, light settings) on 16 vCPUs (AMD EPYC), summing to 2.1 min.", "r²SCAN relaxation (17 atoms, 6×6×6 k-mesh, 4 steps): 9 s on 16 vCPUs (AMD EPYC).", "r²SCAN single point with band energies (17 atoms, 7×7×7 k-mesh, bands at 50 k-points, spin-polarised): 17 s on 16 vCPUs (AMD EPYC).", "Together these used 54 vCPU-minutes."]}}